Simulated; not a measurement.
{"formula": "La2ZnSb", "space_group": "Amm2", "property": "magnetic ground state among collinear orders", "method": {"name": "r²SCAN+rVV10", "program": "dft", "known_error": "On metals with no moment on V to Ni or in an f shell in our tests, it told rightly whether a magnet has a net moment or is an antiferromagnet in 4 of 7, gave moments to 7 of 18 that have no magnetic order, and made weak magnets' moments several times too large. Its competing phases and elements may have used any of our builds. Put on one zero, their energies agreed within 0.13 meV per atom in nine of ten, but about one magnetic run in fifty ended in another state."}, "notes": ["The moments are spins alone, and a site's is that within a sphere whose radius is about 0.4 of its atom's shortest bond.", "A label such as La1 counts that element's sites, in the structure's order.", "The values with spin–orbit coupling rest on a further run, with no atom moved and the spins started along c. All the others leave it out.", "r²SCAN+rVV10 can give a metal moments that are too large, or that the real one lacks, and can choose the wrong order."], "caution": "Some of these results are doubtful; see the notes after them.", "values": {"magnetic_order": "antiferromagnetic", "kind_of_order_is_decided_in_this_method": true, "net_moment_μB_per_formula_unit": 0.0, "site_moments_μB": {"La1": [0.21, -0.21], "La2": [0.11, -0.11], "Zn": [0.03, -0.03]}, "with_spin_orbit": {"sizes_of_spin_moments_μB": {"La": {"from": 0.1, "to": 0.21}}}, "without_it_on_the_same_k_points": {"sizes_of_spin_moments_μB": {"La": {"from": 0.1, "to": 0.21}}}, "list_of_orders": [{"order": "the ground state's order (spins opposed in all of the La1–La2 pairs at 4.08 Å and all at 6.11 Å)", "energy_meV_per_magnetic_atom": -7.0}, {"order": "parallel spins", "energy_meV_per_magnetic_atom": 0}, {"order": "spins opposed in all of the La1–La2 pairs at 4.08 Å and half at 6.11 Å", "energy_meV_per_magnetic_atom": 14.8}, {"order": "no moments", "energy_meV_per_magnetic_atom": 37}]}, "structure": {"cell": {"a": 4.35, "b": 4.566, "c": 11.868}, "sites": [["La", "2a", 0, 0, 0], ["La", "2b", 0.5, 0, 0.2908], ["Zn", "2a", 0, 0, 0.7306], ["Sb", "2b", 0.5, 0, 0.5771]], "relaxed_in": "r²SCAN+rVV10", "starting_structure": "a calculated one from the Alexandria database"}, "ground_state": {"method": "r²SCAN+rVV10", "program": "dft", "energy_above_hull_meV_per_atom": 80}, "notes_on_the_results": {"notes": ["By their coarse meshes of k-points, the list's energies can be several meV off.", "Spins are parallel out to 4.01 Å, and opposed in all of the La1–La2 pairs at 4.08 Å and in none of the La1–La1 pairs at 4.35 Å. The spins form alternating (012) layers, 1.8 Å apart.", "This is the lowest state found from 11 collinear starts. The list's distances and energies, per La, are from rougher runs with fewer k-points, on the structure relaxed from parallel spins. With the two compared states relaxed and with the full k-points, this state lies 7.6 meV per La below parallel spins."]}}